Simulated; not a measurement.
{"formula": "Sr2Cu3", "space_group": "Cmcm", "property": "surface energy and work function", "of": {"face": "(1 1 0)", "termination": "Sr, with Sr at 0.56 Å and Cu at 1.16 Å beneath it as cut"}, "method": {"name": "r²SCAN on a slab", "program": "dft", "known_error": "In our r²SCAN tests, work functions were 0.2 eV too low on average and up to 0.7 (37 faces of 16 crystals), and five elements' mean surface energies within 21% of measurement; compounds' are untested."}, "notes": ["The surface stress is rough: in our test on one face of a metal, it went from 0.8 to 1.9 N/m with the mesh and the thickness.", "The cut breaks 31.0 Sr–Cu (3.13 to 3.27 Å) bonds per nm², for the two new faces together.", "The slab is bare and stoichiometric. A learned potential (PET-OMat) chose its cut and starting positions, from which r²SCAN relaxed it. A reconstruction may have been missed, and no other thickness was tried."], "values": {"surface_energy_J_per_m2": 0.8, "work_function_eV": 2.72, "tensile_surface_stress_averaged_over_directions_N_per_m": 0.7, "outer_atoms_move_out_from_slab_middle_A": {"Sr": -0.22}}, "structure": {"cell": {"a": 4.309, "b": 26.888, "c": 4.261}, "sites": [["Sr", "4c", 0, 0.0672, 0.25], ["Sr", "4c", 0, 0.8021, 0.25], ["Cu", "4c", 0, 0.3867, 0.25], ["Cu", "4c", 0, 0.4775, 0.25], ["Cu", "4c", 0, 0.6589, 0.25]], "relaxed_in": "r²SCAN", "starting_structure": "a calculated one from the Alexandria database", "slab": {"atoms": 30, "thickness_A": 12.8, "surface_cell": {"a": 4.26, "b": 13.62, "gamma": 90.0}}}, "ground_state": {"method": "r²SCAN", "program": "dft", "energy_above_hull_meV_per_atom": 41, "magnetic_order": "none"}, "run_times": {"this_property": ["The learned potential PET-OMat, first guess at the structure, which DFT may not use (10 atoms): 10 s on 4 vCPUs (Intel Xeon).", "The learned potential PET-OMat, screening and relaxations of candidate slabs, 3 runs (at most 112 atoms): from 30 s (1 face) to 2.0 min (15 faces) on 16 vCPUs (Intel Xeon), summing to 3.1 min.", "r²SCAN relaxation in a fixed cell, 3 runs (cell with vacuum, 4 steps): from 7 s (10 atoms, 81 k-points) to 57 s (30 atoms, 27 k-points) on 16 vCPUs (Intel Xeon), summing to 1.7 min.", "r²SCAN single point (10 atoms, 169 k-points, cell with vacuum): 21 s on 4 vCPUs (Intel Xeon).", "r²SCAN single point, 5 runs: from 26 s (10 atoms, 845 k-points) to 73 s (30 atoms, 52 k-points, cell with vacuum) on 16 vCPUs (Intel Xeon), summing to 3.5 min.", "Together these used 2.3 vCPU-hours.", "These runs were for 3 cuts of its faces together."]}}